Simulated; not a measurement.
{"formula": "SrTa2O6", "space_group": "Pnma", "property": "electronic permittivity and Born charges", "method": {"name": "HSE06 perturbation theory, with the ions held, on the structure from r²SCAN", "program": "dft", "known_error": "In our tests of HSE06 on 19 crystals without moments, the electronic permittivity was typically 2% from the measured one, and at worst 35% too low."}, "notes": ["The indices and the reflectance, at normal incidence, hold well below the gap and above the vibrations, and the polarisability is by Clausius and Mossotti's relation. A single permittivity is a mean over directions, and the single index and the reflectance follow from the mean electronic permittivity. The principal indices are listed lowest first, and the birefringence is their spread.", "Tensors have x along a and y in the plane of a and b, and a Born tensor is that of the atom at its site's listed position, with a row for each direction of the field. An element's sites are numbered in the structure's order.", "The structure's stability wasn't tested in HSE06.", "The values leave out spin–orbit coupling.", "The remaining notes are on the crystal's structure and ground state.", "In a wide-gap oxide of Ti, V, Nb, Ta, Mo or W, the gap in r²SCAN is typically 0 to 15% below the measured edge of absorption, by our tests."], "structure": {"cell": {"a": 11.044, "b": 7.639, "c": 5.625}, "sites": [["Sr", "4c", 0.0395, 0.25, 0.0378], ["Ta", "8d", 0.1425, 0.5043, 0.5355], ["O", "4c", 0.1459, 0.25, 0.4699], ["O", "4c", 0.3702, 0.25, 0.1384], ["O", "8d", 0.0242, 0.5336, 0.2819], ["O", "8d", 0.2135, 0.0488, 0.859]], "relaxed_in": "r²SCAN", "starting_structure": "a measured one from the Crystallography Open Database"}, "values": {"electronic_permittivity": 4.19, "refractive_index": 2.05, "principal_refractive_indices": [1.965, 2.049, 2.127], "birefringence": 0.162, "reflectance_below_the_gap": 0.118, "electronic_polarisability_Å3_per_formula_unit": 14.6, "electronic_permittivity_tensor": [[4.2, 0, 0], [0, 4.52, 0], [0, 0, 3.86]], "born_charges_e": [{"site": "Sr", "mean": 2.65, "tensor": [[2.33, 0, -0.17], [0, 2.49, 0], [-0.22, 0, 3.15]]}, {"site": "Ta", "mean": 6.9, "tensor": [[7.12, 0, 0.85], [-0.14, 7.96, 1.17], [-0.32, -0.32, 5.62]]}, {"site": "O1", "mean": -2.96, "tensor": [[-1.33, 0, -0.22], [0, -6.11, 0], [-0.03, 0, -1.44]]}, {"site": "O2", "mean": -2.93, "tensor": [[-1.5, 0, -0.11], [0, -5.79, 0], [-0.22, 0, -1.5]]}, {"site": "O3", "mean": -2.54, "tensor": [[-3.49, 0.09, -0.66], [0.13, -1.73, 0.09], [-0.3, 0.19, -2.39]]}, {"site": "O4", "mean": -2.75, "tensor": [[-3.38, 0.22, -2.05], [0.24, -1.53, -0.15], [-1.81, -0.14, -3.34]]}]}, "ground_state": {"method": "r²SCAN", "program": "dft", "energy_above_hull_meV_per_atom": 0, "magnetic_order": "none"}, "notes_on_the_results": {"notes": ["The field's k-mesh was a little too coarse. So the response is corrected by two thirds of the change that r²SCAN shows from that mesh to a converged one, since HSE06's electronic permittivity changed by about that share in our tests. Uncorrected, its mean is 4.16."]}, "run_times": {"this_property": ["HSE06 single point (36 atoms, 8 k-points): 1.9 min on 16 vCPUs (Intel Xeon).", "HSE06 DFPT permittivity and Born charges with their ground state (36 atoms, 8 k-points): 17 min on 16 vCPUs (AMD EPYC).", "r²SCAN DFPT permittivity and Born charges with their ground state, 2 runs (36 atoms): 65 s (8 k-points) and 3.8 min (24 k-points, 96-point k-mesh for the field's response in a reduced basis) on 16 vCPUs (AMD EPYC).", "Together these used 6.4 vCPU-hours."]}}